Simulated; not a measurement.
{"material": "amorphous SiO₂/largely crystalline HfO₂ with an oxide layer of 50% Al and 50% Sc", "family": "dipole layers between amorphous silica and largely crystalline hafnia", "design": {"dopant": "Sc", "codopant": "Al", "share": 50}, "added_cations_1e14_per_cm2": {"Al": 3.63, "Sc": 3.63}, "method": "Learned potentials made this structure. NEP89 quenched the two films, and PET-MAD relaxed them, and then, with every mass set to 25 u, melted the middle of the stack at 5000 K, held it at 3200 K for 4.5 ps, cooled it to 1400 K in 9 ps and then to 100 K, and relaxed it. r²SCAN at 500 eV (PAW, Γ point, dipole correction) then relaxed it for up to 12 steps, towards 0.12 eV/Å. Atoms tagged 0 stayed where the potentials put them, and those tagged 2 moved as one body. The undoped stacks' and crystalline oxides' values were calculated beforehand in the DFT code, with the same PAW files. A threshold shift is the vacuum step of a blank, which is the same stack with a layer of HfO₂, less this stack's.", "check_against_measurements": "This method missed its check: for six elements, differences between mean shifts were 0.32 V off, where 0.25 was allowed and predicting no change gives 0.44. That supports a large change's direction, and not its size. The other quantities are unchecked. Measured with Al alone, in other stacks: +40 mV for each 10¹⁴/cm² (Suarez-Segovia et al., IEEE Electron Device Letters), and +0.12 V for 0.56 nm of its oxide (Zheng et al., IEEE Transactions on Electron Devices, 2022). Measured with Sc alone, in other stacks: −0.05 V for a whole film of its oxide, with fixed charge taken out (Adachi et al., ECS Transactions 11(4), 157, 2007).", "limits": "There is no silicon channel, gate metal or fixed charge, and the layer was put at the interface by hand. The potentials have no explicit long-range electrostatics. PET-MAD's energies favour large dipoles more than r²SCAN's do, so it probably exaggerates differences between layers. The slab's free faces can set its gap. The melt's height is fixed by an assumed volume for each oxide, which the added thickness mostly repeats.", "note": "This is one small glass. Its step scatters from glass to glass by 0.6 to 1.2 V, depending on the layer, so only the mean of many is a prediction. A state's shares are as the DFT code divides it among the atoms, and another division would give other shares.", "zero_of_the_shifts": "The blank only adds HfO₂ to HfO₂, which should shift nothing, yet its vacuum step lies 0.26 ± 0.05 V from that of the stack with no layer, for an unknown cause. So the zero of these shifts is unsure by about that much, and those from the blank were mostly more negative than the measured ones. This layer's mean shift is negative from the blank and positive from the stack with no layer, so the calculation doesn't show which way it moves a threshold.", "threshold_shift_of_all_cells_V": {"mean": -0.108, "standard_error": 0.071, "cells": 127, "mean_from_the_stack_with_no_layer": 0.156}, "r2SCAN": {"vacuum_step_hafnia_less_silica_eV": -1.827, "slab_gap_eV": 4.111, "highest_filled_state_shares": {"O": 0.95, "Si": 0.02, "Hf": 0.01, "Sc": 0.01, "Al": 0.01}, "lowest_empty_state_shares": {"O": 0.38, "Si": 0.0, "Hf": 0.59, "Sc": 0.02, "Al": 0.0}, "threshold_shift_V": 0.268, "largest_force_left_eV_per_angstrom": 0.058, "dopants": {"Al": {"effective_coordination_number": 4.39, "oxygen_bond_angstrom": 1.8, "share_of_its_oxygens_on_Si": 0.31, "share_of_its_oxygens_on_Hf": 0.62}, "Sc": {"effective_coordination_number": 4.95, "oxygen_bond_angstrom": 2.076, "share_of_its_oxygens_on_Si": 0.25, "share_of_its_oxygens_on_Hf": 0.75}}, "Si_O_Si_bridges": 42, "oxygens_on_one_Si": 12, "O_O_bonds": 0}, "structure_from_the_learned_potentials": {"cell_angstrom": [10.5, 10.5, 29.0], "elements": "O O Si O O O O Si Si O O Si O O O Si O O Si Si Si O O Si O O O Si O O Si Si O O O O O Si Si O O O Si Si O O Si O O Si O O O O O O O O O Si O Si Si O O O O Si Si O O Si O Hf O Hf O Hf Hf O O Hf Hf O O O O Hf O O O O O O O Hf O Hf O Hf O Hf O O Hf O O Hf O O O Hf O Hf O O O O O Hf O O O Hf O O O O Hf Hf O Hf Hf Hf O O O Hf O O O O O Hf O O Sc O Al Al O O O Sc Al O O O Sc Al O Sc O O", "tags": "01110100010100111001001000001100110001001010111011101010000110101111011111221112112122221122211211111212211122222222111112111212122112122221122211111111111111111111", "positions_angstrom": [[2.293, 9.936, 7.394], [7.903, 0.481, 10.429], [4.217, 7.915, 11.895], [1.307, 5.868, 12.339], [10.026, 10.475, 7.6], [0.25, 8.228, 11.898], [7.614, 9.796, 6.291], [3.198, 8.731, 6.8], [0.568, 2.601, 8.868], [10.087, 9.867, 19.871], [9.346, 1.275, 5.503], [1.387, 3.583, 14.344], [1.461, 1.271, 8.875], [9.196, 4.045, 5.634], [5.356, 0.233, 10.679], [6.24, 6.843, 9.919], [5.281, 8.767, 12.791], [6.15, 9.936, 8.446], [1.002, 10.329, 8.294], [0.088, 6.651, 11.621], [3.392, 6.002, 7.676], [3.493, 7.612, 7.953], [9.261, 6.023, 12.217], [0.441, 7.893, 6.0], [5.853, 1.203, 6.485], [0.282, 7.858, 7.641], [1.754, 5.787, 7.743], [6.083, 5.442, 6.942], [6.732, 5.609, 10.802], [7.008, 8.343, 10.182], [0.398, 6.431, 8.452], [9.341, 2.633, 6.423], [5.537, 2.792, 11.447], [3.639, 2.35, 9.844], [2.081, 8.043, 5.728], [0.166, 2.857, 7.326], [4.703, 9.292, 6.318], [3.08, 3.867, 9.801], [6.062, 10.117, 6.83], [10.09, 9.16, 5.419], [3.3, 4.597, 11.233], [6.029, 2.026, 8.946], [2.818, 5.397, 12.543], [9.2, 10.286, 6.194], [0.991, 9.522, 9.76], [1.482, 3.776, 9.496], [0.344, 1.033, 13.255], [9.614, 5.577, 7.856], [9.484, 1.197, 12.388], [5.116, 1.815, 10.269], [9.812, 2.263, 9.848], [6.267, 6.156, 8.385], [3.815, 6.626, 12.865], [4.55, 5.86, 6.475], [10.42, 4.181, 14.629], [10.116, 6.56, 5.488], [7.469, 5.895, 6.169], [5.995, 3.833, 6.946], [8.076, 2.392, 7.403], [6.66, 9.96, 9.98], [2.857, 8.707, 11.51], [9.087, 5.544, 6.279], [8.792, 1.766, 11.006], [3.85, 4.76, 8.646], [1.253, 10.499, 12.415], [2.702, 4.435, 13.874], [4.763, 7.294, 10.491], [1.352, 9.28, 11.333], [6.465, 2.39, 7.428], [8.178, 3.174, 11.575], [0.324, 6.477, 10.019], [1.088, 6.64, 16.67], [8.97, 10.269, 17.525], [10.237, 8.592, 18.224], [4.691, 0.456, 21.572], [8.183, 1.718, 23.151], [4.066, 7.98, 17.736], [0.949, 5.657, 19.406], [8.508, 3.255, 18.839], [6.429, 2.869, 23.58], [6.76, 4.378, 19.821], [4.728, 4.972, 19.251], [9.929, 4.304, 22.049], [8.304, 5.008, 17.779], [4.69, 5.706, 21.566], [9.936, 0.427, 23.525], [1.179, 0.461, 21.567], [4.685, 6.965, 23.148], [1.883, 3.176, 15.853], [4.038, 9.125, 15.388], [9.938, 8.119, 23.578], [8.186, 8.434, 21.765], [4.688, 8.433, 21.759], [4.839, 10.34, 18.159], [6.632, 9.533, 19.957], [4.684, 1.718, 23.151], [7.176, 1.73, 18.46], [7.924, 6.257, 19.364], [6.478, 0.423, 15.721], [3.822, 3.822, 16.389], [1.17, 9.958, 17.317], [1.18, 1.718, 23.15], [9.753, 2.778, 17.213], [1.18, 3.185, 21.758], [1.182, 6.969, 23.145], [3.142, 1.197, 16.676], [6.728, 4.483, 13.317], [8.122, 0.229, 19.365], [6.439, 0.428, 23.523], [4.682, 3.18, 21.756], [2.932, 5.676, 23.51], [9.936, 9.556, 22.052], [8.178, 5.711, 21.568], [2.931, 4.299, 22.046], [8.18, 3.184, 21.76], [1.174, 5.709, 21.565], [5.184, 2.656, 15.519], [0.484, 5.235, 17.27], [5.915, 6.779, 19.328], [5.892, 9.293, 14.613], [3.042, 9.303, 19.965], [2.933, 8.116, 23.576], [1.461, 1.781, 18.788], [4.814, 8.7, 19.412], [8.112, 9.211, 14.807], [6.433, 5.676, 23.524], [8.234, 7.789, 17.932], [6.433, 8.118, 23.581], [3.198, 9.724, 17.098], [6.438, 9.551, 22.054], [8.191, 0.46, 21.569], [1.087, 1.529, 16.92], [8.23, 7.519, 15.906], [6.431, 4.303, 22.05], [4.731, 3.232, 18.109], [9.93, 2.87, 23.578], [2.933, 0.427, 23.518], [8.184, 6.966, 23.152], [2.932, 2.868, 23.576], [1.455, 7.317, 18.175], [9.893, 4.442, 19.893], [1.185, 8.436, 21.754], [9.929, 5.677, 23.52], [2.936, 9.552, 22.051], [2.281, 6.654, 15.646], [1.246, 2.397, 13.265], [8.49, 0.527, 15.696], [5.122, 5.11, 15.486], [6.321, 3.896, 14.909], [9.292, 4.304, 16.205], [10.438, 0.834, 14.862], [8.614, 5.763, 15.197], [6.218, 7.61, 15.603], [4.274, 6.896, 16.044], [0.547, 0.99, 19.973], [7.939, 3.316, 15.389], [9.472, 1.776, 19.814], [9.903, 7.055, 19.627], [5.46, 1.47, 17.212], [6.638, 4.088, 11.607], [2.799, 4.752, 19.914], [8.747, 4.61, 13.412], [10.334, 7.66, 16.305], [3.813, 5.497, 17.576]]}, "structure_after_r2SCAN": {"cell_angstrom": [10.5, 10.5, 29.0], "elements": "O O Si O O O O Si Si O O Si O O O Si O O Si Si Si O O Si O O O Si O O Si Si O O O O O Si Si O O O Si Si O O Si O O Si O O O O O O O O O Si O Si Si O O O O Si Si O O Si O Hf O Hf O Hf Hf O O Hf Hf O O O O Hf O O O O O O O Hf O Hf O Hf O Hf O O Hf O O Hf O O O Hf O Hf O O O O O Hf O O O Hf O O O O Hf Hf O Hf Hf Hf O O O Hf O O O O O Hf O O Sc O Al Al O O O Sc Al O O O Sc Al O Sc O O", "tags": "01110100010100111001001000001100110001001010111011101010000110101111011111221112112122221122211211111212211122222222111112111212122112122221122211111111111111111111", "positions_angstrom": [[2.293, 9.936, 7.394], [7.887, 0.41, 10.398], [4.21, 7.815, 11.802], [1.327, 5.812, 12.336], [10.026, 10.475, 7.6], [0.255, 8.18, 11.894], [7.614, 9.796, 6.291], [3.198, 8.731, 6.8], [0.568, 2.601, 8.868], [10.084, 9.571, 19.547], [9.346, 1.275, 5.503], [1.399, 3.46, 14.165], [1.461, 1.271, 8.875], [9.196, 4.045, 5.634], [5.324, 0.198, 10.645], [6.251, 6.792, 9.903], [5.316, 8.706, 12.566], [6.15, 9.936, 8.446], [1.002, 10.329, 8.294], [0.113, 6.603, 11.609], [3.392, 6.002, 7.676], [3.493, 7.612, 7.953], [9.27, 5.965, 12.136], [0.441, 7.893, 6.0], [5.853, 1.203, 6.485], [0.282, 7.858, 7.641], [1.754, 5.787, 7.743], [6.083, 5.442, 6.942], [6.778, 5.549, 10.746], [6.977, 8.298, 10.16], [0.398, 6.431, 8.452], [9.341, 2.633, 6.423], [5.504, 2.728, 11.44], [3.628, 2.332, 9.798], [2.081, 8.043, 5.728], [0.166, 2.857, 7.326], [4.703, 9.292, 6.318], [3.078, 3.85, 9.774], [6.062, 10.117, 6.83], [10.09, 9.16, 5.419], [3.333, 4.579, 11.194], [6.029, 2.026, 8.946], [2.842, 5.345, 12.51], [9.2, 10.286, 6.194], [0.971, 9.484, 9.723], [1.473, 3.771, 9.511], [0.387, 0.952, 13.103], [9.614, 5.577, 7.856], [9.497, 1.101, 12.293], [5.089, 1.777, 10.24], [9.796, 2.226, 9.803], [6.267, 6.156, 8.385], [3.843, 6.572, 12.853], [4.55, 5.86, 6.475], [10.44, 4.066, 14.419], [10.116, 6.56, 5.488], [7.469, 5.895, 6.169], [5.995, 3.833, 6.946], [8.076, 2.392, 7.403], [6.632, 9.91, 9.975], [2.841, 8.564, 11.401], [9.087, 5.544, 6.279], [8.781, 1.688, 10.934], [3.85, 4.76, 8.646], [1.332, 10.428, 12.316], [2.758, 4.295, 13.777], [4.743, 7.154, 10.426], [1.36, 9.193, 11.268], [6.465, 2.39, 7.428], [8.15, 3.083, 11.495], [0.384, 6.459, 10.016], [1.073, 6.411, 16.33], [8.966, 9.998, 17.19], [10.249, 8.323, 17.908], [4.695, 0.129, 21.227], [8.187, 1.391, 22.806], [4.054, 7.732, 17.41], [0.948, 5.372, 19.07], [8.493, 2.965, 18.566], [6.433, 2.542, 23.235], [6.758, 4.091, 19.505], [4.711, 4.717, 18.929], [9.933, 3.976, 21.704], [8.295, 4.715, 17.511], [4.694, 5.379, 21.222], [9.94, 0.1, 23.18], [1.183, 0.134, 21.223], [4.689, 6.638, 22.804], [1.877, 2.969, 15.644], [4.043, 8.929, 15.1], [9.942, 7.792, 23.233], [8.19, 8.107, 21.42], [4.691, 8.105, 21.415], [4.84, 10.078, 17.86], [6.652, 9.219, 19.62], [4.687, 1.391, 22.806], [7.161, 1.452, 18.154], [7.918, 5.993, 19.04], [6.481, 0.291, 15.483], [3.834, 3.642, 16.078], [1.165, 9.727, 17.054], [1.184, 1.391, 22.805], [9.754, 2.519, 16.935], [1.184, 2.858, 21.414], [1.186, 6.642, 22.8], [3.156, 0.958, 16.389], [6.751, 4.431, 13.188], [8.112, -0.061, 19.012], [6.443, 0.1, 23.178], [4.686, 2.853, 21.412], [2.936, 5.349, 23.166], [9.939, 9.228, 21.707], [8.182, 5.384, 21.223], [2.935, 3.972, 21.701], [8.184, 2.857, 21.416], [1.178, 5.382, 21.22], [5.196, 2.476, 15.226], [0.414, 5.016, 16.92], [5.911, 6.507, 18.994], [5.926, 9.174, 14.389], [3.03, 8.999, 19.628], [2.937, 7.789, 23.232], [1.474, 1.535, 18.523], [4.82, 8.431, 19.075], [8.116, 9.119, 14.515], [6.437, 5.349, 23.179], [8.252, 7.522, 17.607], [6.437, 7.79, 23.237], [3.186, 9.483, 16.802], [6.442, 9.224, 21.709], [8.195, 0.133, 21.225], [1.095, 1.3, 16.649], [8.256, 7.385, 15.577], [6.435, 3.976, 21.706], [4.727, 3.01, 17.8], [9.934, 2.543, 23.233], [2.937, 0.1, 23.174], [8.188, 6.639, 22.808], [2.936, 2.54, 23.231], [1.448, 7.043, 17.848], [9.928, 4.133, 19.565], [1.189, 8.108, 21.41], [9.933, 5.35, 23.176], [2.94, 9.224, 21.706], [2.283, 6.439, 15.332], [1.261, 2.328, 13.038], [8.473, 0.453, 15.442], [5.202, 4.931, 15.298], [6.376, 3.706, 14.713], [9.316, 4.113, 15.986], [10.511, 0.719, 14.694], [8.564, 5.565, 15.014], [6.243, 7.471, 15.337], [4.294, 6.705, 15.703], [0.544, 0.687, 19.648], [7.995, 3.056, 15.117], [9.468, 1.467, 19.496], [9.904, 6.758, 19.306], [5.391, 1.25, 16.942], [6.616, 4.019, 11.504], [2.792, 4.451, 19.592], [8.761, 4.461, 13.222], [10.356, 7.468, 15.958], [3.76, 5.275, 17.288]]}, "run_times": ["melt and quench of 2 cells with the learned potential PET-MAD, 64 runs (164 atoms): 2,060 to 5,225 s each on 4 vCPUs (AMD EPYC, Intel Xeon).", "r²SCAN relaxation, 128 runs (164 atoms): 98 to 963 s each on 16 vCPUs (AMD EPYC, Intel Xeon).", "HSE06 single point, 4 runs (164 atoms): 377 to 1,376 s each on 16 vCPUs (AMD EPYC, Intel Xeon)."]}